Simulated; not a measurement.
{"material": "β-Al₀.₂₅Ga₁.₇₅O₃/β-Ga₂O₃ on β-Ga₂O₃(−201)", "family": "junctions of β-Ga₂O₃'s alloys", "design": {"substrate": "beta-Ga2O3", "face": "-201", "first": "beta-Al0.25Ga1.75O3", "second": "beta-Ga2O3"}, "junction": "β-Al₀.₂₅Ga₁.₇₅O₃/β-Ga₂O₃ on β-Ga₂O₃(−201)", "structure": "β-gallia", "substrate": "β-Ga₂O₃", "face": "(−201)", "method": {"program": "dft", "version": "0.2.0 for most permittivities and relaxations of superlattices", "settings": "PAW at 520 eV. Each layer is relaxed in r²SCAN as a strained bulk crystal. Its band edges are those of a dielectric-dependent hybrid, which is PBE0 with its share of exact exchange set once to the inverse of the layer's electronic permittivity in r²SCAN. r²SCAN adds the shifts from a finer k-mesh and from spin–orbit coupling. The potentials at the atoms of an r²SCAN superlattice line up the two layers, whose middles are held while the interfaces relax, and the barriers are the mean of its two interfaces'."}, "check_against_measurements": {"summary": "The barrier for electrons was compared with 10 measured junctions of β-(Al,Ga)₂O₃ on β-Ga₂O₃ (Bhuiyan et al., 2020, 2021 and 2023; Wakabayashi et al., 2018), each a valence offset from photoemission plus measured gaps, with up to 52% Al, which was rounded to eighths. Its mean error was 0.07 eV in a value and 0.12 eV in a change between two junctions, but nine of the ten come from one laboratory and are uncertain by 0.15 to 0.2 eV, and four are on (100), which isn't offered here since its calculated value depends by up to 0.2 eV on where the alloy's cell is cut. The barrier for holes, on which the type of alignment rests, failed its check, and the face's effect, alloys with In or more Al, other substrates and the gaps are unchecked.", "properties": {"barrier for electrons": {"bar": "met", "least_change_taken_as_resolved": "0.2 eV"}}, "failed": {"barrier for holes": "an error in a change of 0.133 eV, against a bar of 0.06 and 0.125 for predicting no change"}}, "warnings": "An alloy is one small ordered cell, the interfaces are undoped, and the atoms don't vibrate. Whether a layer could be grown, or would relax its strain, separate or take another structure, is untested.", "definitions": "The barrier for electrons is the second layer's conduction edge less the first's, and that for holes is the first's valence edge less the second's. Of the four methods, the last is the result, and the only one that the check against measurements speaks of. The substrate only sets the lattice in the plane. Strain is positive under tension, against a lattice that in an alloy is interpolated linearly between calculated ones.", "barriers_from_the_first_layer_into_the_second_eV": {"r²SCAN": {"electrons": -0.136, "holes": 0.004}, "HSE06": {"electrons": -0.123, "holes": 0.002}, "dielectric-dependent hybrid": {"electrons": -0.151, "holes": -0.046}, "that hybrid with spin–orbit coupling": {"electrons": -0.151, "holes": -0.046}}, "calculated_alignment": "between straddling and staggered, as one barrier is under 0.1 eV", "layers": [{"material": "β-Al₀.₂₅Ga₁.₇₅O₃", "is_an_ordered_model_of_an_alloy": true, "strains_along_the_cell_vectors_in_the_plane_percent": [0.47, 0.53], "principal_strains_in_the_plane_percent": [0.47, 0.53], "strain_along_the_growth_percent": -0.39, "mean_bonds_A": {"Al–O": 1.949, "Ga–O": 1.999, "Ga–O in tetrahedra": 1.846}, "electronic_permittivity_r2scan": 3.67, "share_of_exact_exchange": 0.272, "orbitals_of_the_edges_r2scan": {"valence": {"O 2p": 0.984, "Ga 3d": 0.011}, "conduction": {"O 2s": 0.313, "O 2p": 0.026, "Al 3s": 0.04, "Ga 4s": 0.609, "Ga 4p": 0.011}}, "gap_eV": {"r²SCAN": 3.155, "HSE06": 4.294, "dielectric-dependent hybrid": 5.246, "that hybrid with spin–orbit coupling": 5.247}, "structure_before_relaxing_A": {"symbols": ["O", "O", "O", "O", "O", "O", "O", "O", "O", "O", "O", "O", "Al", "Ga", "Ga", "Ga", "Ga", "Ga", "Ga", "Ga"], "cell": [[14.736743, 0.0, 0.0], [0.0, 3.039, 0.0], [3.402257, 0.0, 4.657351]], "positions": [[3.287746, 0.0, 1.010645], [10.656118, 1.5195, 1.010645], [13.053677, 0.0, 1.024617], [5.685306, 1.5195, 1.024617], [8.211023, 0.0, 1.234198], [15.579395, 1.5195, 1.234198], [9.927978, 0.0, 3.423153], [2.559606, 1.5195, 3.423153], [5.085323, 0.0, 3.632734], [12.453695, 1.5195, 3.632734], [14.851254, 0.0, 3.646706], [7.482883, 1.5195, 3.646706], [5.030906, 0.0, 0.027944], [12.399278, 1.5195, 0.027944], [13.108094, 0.0, 4.629407], [5.739723, 1.5195, 4.629407], [14.720306, 0.0, 1.79308], [7.351934, 1.5195, 1.79308], [3.418695, 0.0, 2.864271], [10.787067, 1.5195, 2.864271]]}, "structure_after_relaxing_A": {"symbols": ["O", "O", "O", "O", "O", "O", "O", "O", "O", "O", "O", "O", "Al", "Ga", "Ga", "Ga", "Ga", "Ga", "Ga", "Ga"], "cell": [[14.736743, 0.0, 0.0], [0.0, 3.039, 0.0], [3.432962, 0.0, 4.652883]], "positions": [[3.368711, 0.0, 0.991434], [10.654506, 1.5195, 1.024085], [13.08203, 0.0, 1.016661], [5.683119, 1.5195, 0.95898], [8.193188, -0.0, 1.232656], [15.615507, 1.5195, 1.220274], [9.892253, -0.0, 3.465422], [2.59702, 1.5195, 3.422], [5.134823, 0.0, 3.61963], [12.437249, 1.5195, 3.636368], [14.863628, -0.0, 3.646356], [7.541167, 1.5195, 3.656634], [5.032664, 0.0, 0.010195], [12.402279, 1.5195, 0.020639], [13.109894, -0.0, 4.644942], [5.801501, 1.5195, 4.635885], [14.74413, 0.0, 1.785835], [7.320147, 1.5195, 1.794078], [3.464988, 0.0, 2.856293], [10.758251, 1.5195, 2.89046]]}}, {"material": "β-Ga₂O₃", "is_an_ordered_model_of_an_alloy": false, "strains_along_the_cell_vectors_in_the_plane_percent": [0.0, 0.0], "principal_strains_in_the_plane_percent": [0.0, 0.0], "strain_along_the_growth_percent": -0.01, "mean_bonds_A": {"Ga–O": 1.998, "Ga–O in tetrahedra": 1.844}, "electronic_permittivity_r2scan": 3.77, "share_of_exact_exchange": 0.265, "orbitals_of_the_edges_r2scan": {"valence": {"O 2p": 0.986, "Ga 4p": 0.005, "Ga 3d": 0.007}, "conduction": {"O 2s": 0.318, "O 2p": 0.009, "Ga 4s": 0.66, "Ga 4p": 0.012}}, "gap_eV": {"r²SCAN": 3.023, "HSE06": 4.173, "dielectric-dependent hybrid": 5.05, "that hybrid with spin–orbit coupling": 5.05}, "structure_before_relaxing_A": {"symbols": ["O", "O", "O", "O", "O", "O", "O", "O", "O", "O", "O", "O", "Ga", "Ga", "Ga", "Ga", "Ga", "Ga", "Ga", "Ga"], "cell": [[14.736743, 0.0, 0.0], [0.0, 3.039, 0.0], [3.426622, 0.0, 4.690708]], "positions": [[3.293034, 0.0, 1.017884], [10.661405, 1.5195, 1.017884], [13.059038, 0.0, 1.031956], [5.690666, 1.5195, 1.031956], [8.21748, 0.0, 1.243038], [15.585851, 1.5195, 1.243038], [9.945886, 0.0, 3.44767], [2.577514, 1.5195, 3.44767], [5.104328, 0.0, 3.658752], [12.4727, 1.5195, 3.658752], [14.870332, 0.0, 3.672824], [7.50196, 1.5195, 3.672824], [5.031053, 0.0, 0.028144], [12.399424, 1.5195, 0.028144], [13.132313, 0.0, 4.662564], [5.763942, 1.5195, 4.662564], [14.729686, 0.0, 1.805923], [7.361314, 1.5195, 1.805923], [3.43368, 0.0, 2.884785], [10.802051, 1.5195, 2.884785]]}, "structure_after_relaxing_A": {"symbols": ["O", "O", "O", "O", "O", "O", "O", "O", "O", "O", "O", "O", "Ga", "Ga", "Ga", "Ga", "Ga", "Ga", "Ga", "Ga"], "cell": [[14.736743, 0.0, 0.0], [0.0, 3.039, 0.0], [3.426225, 0.0, 4.690446]], "positions": [[3.297421, 0.0, 1.017088], [10.665793, 1.5195, 1.017088], [13.067988, 0.0, 1.028597], [5.699616, 1.5195, 1.028597], [8.21696, 0.0, 1.236685], [15.585331, 1.5195, 1.236685], [9.946008, 0.0, 3.453761], [2.577637, 1.5195, 3.453761], [5.09498, 0.0, 3.661849], [12.463352, 1.5195, 3.661849], [14.865547, 0.0, 3.673358], [7.497175, 1.5195, 3.673358], [5.039426, 0.0, 0.014017], [12.407798, 1.5195, 0.014017], [13.123541, 0.0, 4.676429], [5.75517, 1.5195, 4.676429], [14.726074, 0.0, 1.811683], [7.357702, 1.5195, 1.811683], [3.436894, 0.0, 2.878763], [10.805266, 1.5195, 2.878763]]}}], "superlattice": {"thicknesses_A": {"β-Al₀.₂₅Ga₁.₇₅O₃": 14.0, "β-Ga₂O₃": 14.1}, "atoms_held": [1, 4, 7, 10, 13, 16, 19, 22, 25, 28, 31, 34, 37, 40, 43, 46, 49, 52, 55, 58, 61, 64, 67, 70, 73, 76, 79, 82, 85, 88, 91, 94, 97, 100, 103, 106, 109, 112, 115, 118], "structure_before_relaxing_A": {"symbols": ["O", "O", "O", "O", "O", "O", "O", "O", "O", "O", "O", "O", "O", "O", "O", "O", "O", "O", "O", "O", "O", "O", "O", "O", "O", "O", "O", "O", "O", "O", "O", "O", "O", "O", "O", "O", "Al", "Al", "Al", "Ga", "Ga", "Ga", "Ga", "Ga", "Ga", "Ga", "Ga", "Ga", "Ga", "Ga", "Ga", "Ga", "Ga", "Ga", "Ga", "Ga", "Ga", "Ga", "Ga", "Ga", "O", "O", "O", "O", "O", "O", "O", "O", "O", "O", "O", "O", "O", "O", "O", "O", "O", "O", "O", "O", "O", "O", "O", "O", "O", "O", "O", "O", "O", "O", "O", "O", "O", "O", "O", "O", "Ga", "Ga", "Ga", "Ga", "Ga", "Ga", "Ga", "Ga", "Ga", "Ga", "Ga", "Ga", "Ga", "Ga", "Ga", "Ga", "Ga", "Ga", "Ga", "Ga", "Ga", "Ga", "Ga", "Ga"], "cell": [[14.736743, 0.0, 0.0], [0.0, 3.039, 0.0], [5.840818, 0.0, 28.029987]], "positions": [[3.368711, 0.0, 0.991434], [6.801673, 0.0, 5.644317], [10.234635, 0.0, 10.2972], [10.654506, 1.5195, 1.024085], [14.087468, 1.5195, 5.676968], [2.783687, 1.5195, 10.329851], [13.08203, 0.0, 1.016661], [1.778249, 0.0, 5.669544], [5.211211, 0.0, 10.322427], [5.683119, 1.5195, 0.95898], [9.116081, 1.5195, 5.611863], [12.549043, 1.5195, 10.264746], [8.193188, 0.0, 1.232656], [11.62615, 0.0, 5.885539], [15.059112, 0.0, 10.538422], [0.878764, 1.5195, 1.220274], [4.311726, 1.5195, 5.873157], [7.744688, 1.5195, 10.52604], [9.892253, 0.0, 3.465422], [13.325215, 0.0, 8.118305], [16.758177, 0.0, 12.771188], [2.59702, 1.5195, 3.422], [6.029982, 1.5195, 8.074883], [9.462944, 1.5195, 12.727766], [5.134823, 0.0, 3.61963], [8.567785, 0.0, 8.272513], [12.000747, 0.0, 12.925396], [12.437249, 1.5195, 3.636368], [15.870211, 1.5195, 8.289251], [4.56643, 1.5195, 12.942134], [14.863628, 0.0, 3.646356], [3.559847, 0.0, 8.299239], [6.992809, 0.0, 12.952122], [7.541167, 1.5195, 3.656634], [10.974129, 1.5195, 8.309517], [14.407091, 1.5195, 12.9624], [5.032664, 0.0, 0.010195], [8.465626, 0.0, 4.663078], [11.898588, 0.0, 9.315961], [12.402279, 1.5195, 0.020639], [1.098498, 1.5195, 4.673522], [4.53146, 1.5195, 9.326405], [13.109894, 0.0, 4.644942], [16.542856, 0.0, 9.297825], [5.239075, 0.0, 13.950708], [5.801501, 1.5195, 4.635885], [9.234463, 1.5195, 9.288768], [12.667425, 1.5195, 13.941651], [14.74413, 0.0, 1.785835], [3.440349, 0.0, 6.438718], [6.873311, 0.0, 11.091601], [7.320147, 1.5195, 1.794078], [10.753109, 1.5195, 6.446961], [14.186071, 1.5195, 11.099844], [3.464988, 0.0, 2.856293], [6.89795, 0.0, 7.509176], [10.330912, 0.0, 12.162059], [10.758251, 1.5195, 2.89046], [14.191213, 1.5195, 7.543343], [2.887432, 1.5195, 12.196226], [13.596307, 0.0, 14.975737], [17.022532, 0.0, 19.666183], [5.712014, 0.0, 24.356629], [6.227936, 1.5195, 14.975737], [9.654161, 1.5195, 19.666183], [13.080386, 1.5195, 24.356629], [8.630131, 0.0, 14.987246], [12.056356, 0.0, 19.677692], [15.482581, 0.0, 24.368138], [15.998502, 1.5195, 14.987246], [4.687984, 1.5195, 19.677692], [8.114209, 1.5195, 24.368138], [3.779103, 0.0, 15.195334], [7.205328, 0.0, 19.88578], [10.631553, 0.0, 24.576226], [11.147474, 1.5195, 15.195334], [14.573699, 1.5195, 19.88578], [17.999924, 1.5195, 24.576226], [5.508151, 0.0, 17.41241], [8.934376, 0.0, 22.102856], [12.360601, 0.0, 26.793302], [12.876523, 1.5195, 17.41241], [16.302748, 1.5195, 22.102856], [19.728973, 1.5195, 26.793302], [15.393866, 0.0, 17.620498], [18.820091, 0.0, 22.310944], [7.509573, 0.0, 27.00139], [8.025495, 1.5195, 17.620498], [11.45172, 1.5195, 22.310944], [14.877945, 1.5195, 27.00139], [10.42769, 0.0, 17.632007], [13.853915, 0.0, 22.322453], [17.28014, 0.0, 27.012899], [17.796061, 1.5195, 17.632007], [6.485543, 1.5195, 22.322453], [9.911768, 1.5195, 27.012899], [15.338312, 0.0, 13.972666], [4.027794, 0.0, 18.663112], [7.454019, 0.0, 23.353558], [7.969941, 1.5195, 13.972666], [11.396166, 1.5195, 18.663112], [14.822391, 1.5195, 23.353558], [8.685684, 0.0, 18.635078], [12.111909, 0.0, 23.325524], [15.538134, 0.0, 28.01597], [16.054056, 1.5195, 18.635078], [19.480281, 1.5195, 23.325524], [8.169763, 1.5195, 28.01597], [10.288217, 0.0, 15.770332], [13.714442, 0.0, 20.460778], [17.140667, 0.0, 25.151224], [17.656588, 1.5195, 15.770332], [6.34607, 1.5195, 20.460778], [9.772295, 1.5195, 25.151224], [13.73578, 0.0, 16.837412], [17.162005, 0.0, 21.527858], [5.851487, 0.0, 26.218304], [6.367409, 1.5195, 16.837412], [9.793634, 1.5195, 21.527858], [13.219859, 1.5195, 26.218304]]}, "structure_after_relaxing_A": {"symbols": ["O", "O", "O", "O", "O", "O", "O", "O", "O", "O", "O", "O", "O", "O", "O", "O", "O", "O", "O", "O", "O", "O", "O", "O", "O", "O", "O", "O", "O", "O", "O", "O", "O", "O", "O", "O", "Al", "Al", "Al", "Ga", "Ga", "Ga", "Ga", "Ga", "Ga", "Ga", "Ga", "Ga", "Ga", "Ga", "Ga", "Ga", "Ga", "Ga", "Ga", "Ga", "Ga", "Ga", "Ga", "Ga", "O", "O", "O", "O", "O", "O", "O", "O", "O", "O", "O", "O", "O", "O", "O", "O", "O", "O", "O", "O", "O", "O", "O", "O", "O", "O", "O", "O", "O", "O", "O", "O", "O", "O", "O", "O", "Ga", "Ga", "Ga", "Ga", "Ga", "Ga", "Ga", "Ga", "Ga", "Ga", "Ga", "Ga", "Ga", "Ga", "Ga", "Ga", "Ga", "Ga", "Ga", "Ga", "Ga", "Ga", "Ga", "Ga"], "cell": [[14.736743, 0.0, 0.0], [0.0, 3.039, 0.0], [5.840818, 0.0, 28.029987]], "positions": [[3.370388, 0.0, 0.977765], [6.801673, 0.0, 5.644317], [10.232445, -0.0, 10.296206], [10.652747, 1.5195, 1.017848], [14.087468, 1.5195, 5.676968], [2.790077, 1.5195, 10.317114], [13.079573, -0.0, 1.011238], [1.778249, 0.0, 5.669544], [5.208294, -0.0, 10.324969], [5.690092, 1.5195, 0.944148], [9.116081, 1.5195, 5.611863], [12.545466, 1.5195, 10.260719], [8.195339, 0.0, 1.225264], [11.62615, 0.0, 5.885539], [15.063867, 0.0, 10.545529], [0.878975, 1.5195, 1.216533], [4.311726, 1.5195, 5.873157], [7.742406, 1.5195, 10.522838], [9.890831, -0.0, 3.462817], [13.325215, 0.0, 8.118305], [16.818876, 0.0, 12.748432], [2.59624, 1.5195, 3.416356], [6.029982, 1.5195, 8.074883], [9.457418, 1.5195, 12.726509], [5.131808, -0.0, 3.614269], [8.567785, 0.0, 8.272513], [11.97872, -0.0, 12.938019], [12.434822, 1.5195, 3.635652], [15.870211, 1.5195, 8.289251], [4.60075, 1.5195, 12.943536], [14.862662, -0.0, 3.643974], [3.559847, 0.0, 8.299239], [7.006895, 0.0, 12.951477], [7.538958, 1.5195, 3.653265], [10.974129, 1.5195, 8.309517], [14.36108, 1.5195, 12.954909], [5.037876, 0.0, -0.002835], [8.465626, 0.0, 4.663078], [11.895596, -0.0, 9.312666], [12.399103, 1.5195, 0.013581], [1.098498, 1.5195, 4.673522], [4.533209, 1.5195, 9.31913], [13.109693, -0.0, 4.642227], [16.542856, 0.0, 9.297825], [5.261209, 0.0, 13.955768], [5.799251, 1.5195, 4.631172], [9.234463, 1.5195, 9.288768], [12.632589, 1.5195, 13.96106], [14.742599, -0.0, 1.780753], [3.440349, 0.0, 6.438718], [6.872915, -0.0, 11.092788], [7.323583, 1.5195, 1.788458], [10.753109, 1.5195, 6.446961], [14.18124, 1.5195, 11.091801], [3.462118, -0.0, 2.845294], [6.89795, 0.0, 7.509176], [10.322523, -0.0, 12.160377], [10.756835, 1.5195, 2.884995], [14.191213, 1.5195, 7.543343], [2.936505, 1.5195, 12.174731], [13.592377, -0.0, 14.989278], [17.022532, 0.0, 19.666183], [5.714278, 0.0, 24.357464], [6.231066, 1.5195, 14.982346], [9.654161, 1.5195, 19.666183], [13.074317, 1.5195, 24.369417], [8.632868, 0.0, 14.99207], [12.056356, 0.0, 19.677692], [15.485732, 0.0, 24.36521], [15.99113, 1.5195, 14.999474], [4.687984, 1.5195, 19.677692], [8.118325, 1.5195, 24.372072], [3.778147, -0.0, 15.202598], [7.205328, 0.0, 19.88578], [10.628393, -0.0, 24.570587], [11.14535, 1.5195, 15.19918], [14.573699, 1.5195, 19.88578], [18.002194, 1.5195, 24.579152], [5.51008, 0.0, 17.41572], [8.934376, 0.0, 22.102856], [12.300482, -0.0, 26.815031], [12.877121, 1.5195, 17.417808], [16.302748, 1.5195, 22.102856], [19.733794, 1.5195, 26.794227], [15.396583, 0.0, 17.624811], [18.820091, 0.0, 22.310944], [7.530789, 0.0, 26.988635], [8.02812, 1.5195, 17.621571], [11.45172, 1.5195, 22.310944], [14.84459, 1.5195, 27.000502], [10.428612, 0.0, 17.634937], [13.853915, 0.0, 22.322453], [17.266129, -0.0, 27.013543], [17.797348, 1.5195, 17.634778], [6.485543, 1.5195, 22.322453], [9.955299, 1.5195, 27.01999], [15.331416, -0.0, 13.981575], [4.027794, 0.0, 18.663112], [7.456893, 0.0, 23.356889], [7.974053, 1.5195, 13.979892], [11.396166, 1.5195, 18.663112], [14.821002, 1.5195, 23.360214], [8.68578, 0.0, 18.637941], [12.111909, 0.0, 23.325524], [15.517, -0.0, 28.011471], [16.056066, 1.5195, 18.638982], [19.480281, 1.5195, 23.325524], [8.203007, 1.5195, 27.997162], [10.289084, 0.0, 15.776383], [13.714442, 0.0, 20.460778], [17.140952, 0.0, 25.150204], [17.652662, 1.5195, 15.774122], [6.34607, 1.5195, 20.460778], [9.777449, 1.5195, 25.158671], [13.738345, 0.0, 16.847829], [17.162005, 0.0, 21.527858], [5.859283, 0.0, 26.219982], [6.368829, 1.5195, 16.843252], [9.793634, 1.5195, 21.527858], [13.172173, 1.5195, 26.239459]]}}, "run_times": ["r²SCAN relaxation of a strained layer in the DFT code, 2 runs (20 atoms): 19 to 32 s each on 16 vCPUs (AMD EPYC).", "r²SCAN bands and permittivity of a strained layer in the DFT code, 2 runs (20 atoms): 196 to 239 s each on 16 vCPUs (AMD EPYC).", "r²SCAN, HSE06, dielectric-dependent hybrid and spin–orbit levels of a strained layer in the DFT code, 2 runs (20 atoms): 39 to 56 s each on 16 vCPUs (AMD EPYC, Intel Xeon).", "r²SCAN relaxation of the superlattice (120 atoms): 295 s on 16 vCPUs (AMD EPYC)."]}